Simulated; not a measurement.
{"formula": "Y2VIr4Si3", "space_group": "P-4m2", "property": "plasma frequency and Fermi velocity", "method": {"name": "r²SCAN", "program": "The DFT code and BoltzTraP2 26.3.1", "known_error": "In our tests on 28 metals, its plasma frequencies missed the measured ones by 13% in the median and were mostly too high, most of all in the magnets Fe and FeSn, at 1.7 and 2.6 times the measured."}, "notes": ["BoltzTraP2 interpolated the bands from 135 irreducible k-points. The sums over the Fermi surface are at 300 K, without spin–orbit coupling. The plasma frequency is Drude's, unscreened. All electrons are taken to have one mean free path λ, which isn't calculated. Correlations that make electrons heavier are left out.", "These are the figures of the magnetic order that is given, and can change much with that order.", "The remaining notes are on the crystal's structure and ground state.", "r²SCAN can give a metal moments that are too large, or that the real one lacks, and can choose the wrong order."], "caution": "The crystal's structure or ground state is in some doubt; see the notes after the results.", "structure": {"cell": {"a": 4.07, "c": 10.118}, "sites": [["Y", "2g", 0, 0.5, 0.2532], ["V", "1a", 0, 0, 0], ["Ir", "1c", 0.5, 0.5, 0.5], ["Ir", "1d", 0, 0, 0.5], ["Ir", "2g", 0, 0.5, 0.8637], ["Si", "1b", 0.5, 0.5, 0], ["Si", "2g", 0, 0.5, 0.628]], "relaxed_in": "r²SCAN", "starting_structure": "a calculated one from the Alexandria database"}, "values": {"plasma_frequency_eV": 2.77, "rms_fermi_velocity_1e5_m_per_s": 3.01, "resistivity_times_mean_free_path_1e-16_ohm_m2": 21.1, "lowest_plasma_frequency_eV": 2.12, "highest_plasma_frequency_eV": 3.04, "resistivity_times_mean_free_path_along_best_axis_1e-16_ohm_m2": 18.0, "resistivity_times_mean_free_path_along_worst_axis_1e-16_ohm_m2": 32.2, "spin_polarisation_of_current_percent": -21}, "ground_state": {"method": "r²SCAN", "program": "dft", "energy_above_hull_meV_per_atom": 0, "magnetic_order": "ferromagnetic", "kind_of_order_is_decided_in_this_method": false}, "notes_on_the_results": {"notes": ["The plasma frequency is 3.04 eV in the ab plane and 2.12 along c, with a root mean square of 2.77.", "The resistivity times λ is 18.0 × 10⁻¹⁶ Ω m² in the ab plane and 32.2 along c, with a harmonic mean of 21.1.", "The mean plasma frequency is 1.74 eV for the majority spin and 2.16 eV for the minority spin, which add in squares. In these sums the two spins have 0.29 and 0.25 states per eV and atom, with root-mean-square velocities of 2.59 and 3.43 × 10⁵ m/s. With one relaxation time, the current's spin polarisation is 21%, in favour of the minority spin.", "The remaining notes are on the crystal's structure and ground state.", "The magnetic order is undecided, since the lowest states are too close to rank with confidence."]}, "run_times": {"this_property": ["r²SCAN single point with band energies, 3 runs (10 atoms, 864 k-points, spin-polarised): from 18 s (bands at 56 k-points) to 81 s (bands at 320 k-points) on 16 vCPUs, summing to 1.9 min.", "BoltzTraP2, band interpolation and Boltzmann transport, 2 runs (10 atoms, 12 bands): 4 s (56 irreducible k-points) and 5 s (135 irreducible k-points) on 4 vCPUs (AMD EPYC).", "Together these used 32 vCPU-minutes."]}}